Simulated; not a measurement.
{"series": "Ions by the loss of O from ReO2X, in the gas", "what_changes": "the ligand X", "about": "These values are gathered from the members' own records, and the series may have further members that aren't given here. A pair of members is compared in the methods that have both. The methods disagree on it if two put it in opposite orders, each by more than any stated margin, and it's otherwise too close to tell if one is within that margin. Signs are counted likewise. A percentage is null where the mean size is within the margin. Agreement between methods doesn't show that they're right.", "quantities": [{"quantity": "the threshold at 0 K of dissociative attachment, with the electron on what is lost, in eV", "methods_and_checks": ["A threshold is the least energy that an electron has to bring for the parts at rest, with no barrier or resonance calculated, and a negative one means that the step gives out energy. Single points in PySCF, in a triple-zeta basis with diffuse functions (quadruple zeta for CCSD(T)), on ωB97X-D3(BJ) structures, with a shared spin–orbit shift and, unless the value is vertical, zero-point energy. A member may never have been made. Each ion has the lowest form that any start reached. Other isomers weren't searched for, and may lie lower. Thresholds of attachment aren't checked against measurements."], "members": [{"member": "e⁻ + ReO2H → Re(O)H + O⁻ (X = H)", "note": "The methods disagree on the spin of Re(O)H: the quintet is lower in PBE0-D3(BJ) and r²SCAN-D4, by up to 0.09 eV. The relaxed Re(O)H is taken as the triplet in every method. The singlet of ReO2H lies too close to its triplet to be sure of its spin.", "ωB97M-V": 5.15, "PBE0-D3(BJ)": 5.36, "r²SCAN-D4": 5.59, "B2GP-PLYP-D3(BJ)": 5.53, "CCSD(T)": 5.37}, {"member": "e⁻ + ReO2Me → Re(O)Me + O⁻ (X = Me)", "ωB97M-V": 5.22, "PBE0-D3(BJ)": 5.36, "r²SCAN-D4": 5.62, "B2GP-PLYP-D3(BJ)": 5.68, "CCSD(T)": 5.5}, {"member": "e⁻ + ReO2F → ReOF + O⁻ (X = F)", "ωB97M-V": 5.25, "PBE0-D3(BJ)": 5.39, "r²SCAN-D4": 5.65, "B2GP-PLYP-D3(BJ)": 5.78, "CCSD(T)": 5.57}, {"member": "e⁻ + ReO2Cl → ReOCl + O⁻ (X = Cl)", "ωB97M-V": 5.12, "PBE0-D3(BJ)": 5.25, "r²SCAN-D4": 5.52, "B2GP-PLYP-D3(BJ)": 5.65, "CCSD(T)": 5.45}, {"member": "e⁻ + ReO2Br → ReOBr + O⁻ (X = Br)", "ωB97M-V": 5.14, "PBE0-D3(BJ)": 5.27, "r²SCAN-D4": 5.54, "B2GP-PLYP-D3(BJ)": 5.68, "CCSD(T)": 5.47}, {"member": "e⁻ + ReO2(NH2) → ReO(NH2) + O⁻ (X = NH2, amido)", "ωB97M-V": 5.58, "PBE0-D3(BJ)": 5.73, "r²SCAN-D4": 5.98, "B2GP-PLYP-D3(BJ)": 6.08, "CCSD(T)": 5.9}, {"member": "e⁻ + ReO2(NMe2) → ReO(NMe2) + O⁻ (X = NMe2, dimethylamido)", "ωB97M-V": 5.64, "PBE0-D3(BJ)": 5.78, "r²SCAN-D4": 6.02, "B2GP-PLYP-D3(BJ)": 6.14, "CCSD(T)": 5.97}, {"member": "e⁻ + ReO2(OH) → ReO(OH) + O⁻ (X = OH, hydroxo)", "ωB97M-V": 5.28, "PBE0-D3(BJ)": 5.45, "r²SCAN-D4": 5.71, "B2GP-PLYP-D3(BJ)": 5.8, "CCSD(T)": 5.6}, {"member": "e⁻ + ReO2(OMe) → ReO(OMe) + O⁻ (X = OMe, methoxo)", "ωB97M-V": 5.28, "PBE0-D3(BJ)": 5.46, "r²SCAN-D4": 5.73, "B2GP-PLYP-D3(BJ)": 5.8, "CCSD(T)": 5.6}], "agreement": {"margin": 0.05, "all methods": {"on_each_member's_sign": {"agree": 9, "disagree": 0}, "on_each_pair's_order": {"agree": 24, "disagree": 2, "too_close_to_tell": 10}}, "PBE0-D3(BJ) against ωB97M-V": {"on_each_member's_sign": {"agree": 9, "disagree": 0}, "on_each_pair's_order": {"agree": 26, "disagree": 0, "too_close_to_tell": 10}, "mean_difference": 0.154, "mean_absolute_difference_as_percent_of_the_mean_size": 2.9, "mean_absolute_difference_in_changes_between_members_as_percent_of_their_mean_size": 14.5}, "r²SCAN-D4 against ωB97M-V": {"on_each_member's_sign": {"agree": 9, "disagree": 0}, "on_each_pair's_order": {"agree": 27, "disagree": 0, "too_close_to_tell": 9}, "mean_difference": 0.411, "mean_absolute_difference_as_percent_of_the_mean_size": 7.8, "mean_absolute_difference_in_changes_between_members_as_percent_of_their_mean_size": 12.4}, "B2GP-PLYP-D3(BJ) against ωB97M-V": {"on_each_member's_sign": {"agree": 9, "disagree": 0}, "on_each_pair's_order": {"agree": 27, "disagree": 0, "too_close_to_tell": 9}, "mean_difference": 0.498, "mean_absolute_difference_as_percent_of_the_mean_size": 9.4, "mean_absolute_difference_in_changes_between_members_as_percent_of_their_mean_size": 25.0}, "CCSD(T) against ωB97M-V": {"on_each_member's_sign": {"agree": 9, "disagree": 0}, "on_each_pair's_order": {"agree": 27, "disagree": 0, "too_close_to_tell": 9}, "mean_difference": 0.308, "mean_absolute_difference_as_percent_of_the_mean_size": 5.8, "mean_absolute_difference_in_changes_between_members_as_percent_of_their_mean_size": 16.4}}}, {"quantity": "the threshold at 0 K of dissociative ionisation, in eV", "methods_and_checks": ["A threshold is the least energy that an electron has to bring for the parts at rest, with no barrier or resonance calculated, and a negative one means that the step gives out energy. Single points in PySCF, in a triple-zeta basis with diffuse functions (quadruple zeta for CCSD(T)), on ωB97X-D3(BJ) structures, with a shared spin–orbit shift and, unless the value is vertical, zero-point energy. A member may never have been made. Each ion has the lowest form that any start reached. Other isomers weren't searched for, and may lie lower. The check that follows covers only the members that are marked as within it. On 16 measured thresholds of dissociative ionisation (of halomethanes, three hydrides and three carbonyls), ωB97M-V is off by a mean of 0.25 eV (2.1%), which passes the limit of 3% that was set beforehand, as do its trends."], "members": [{"member": "e⁻ + ReO2H → Re(O)H⁺ + O + 2 e⁻ (X = H)", "note": "The methods disagree on the spin of Re(O)H⁺: the quartet is lower in PBE0-D3(BJ) and r²SCAN-D4, by up to 0.06 eV. The relaxed Re(O)H⁺ is taken as the doublet in every method. The singlet of ReO2H lies too close to its triplet to be sure of its spin.", "ωB97M-V": 15.21, "PBE0-D3(BJ)": 15.31, "r²SCAN-D4": 15.71, "B2GP-PLYP-D3(BJ)": 15.32, "CCSD(T)": 15.25}, {"member": "e⁻ + ReO2Me → Re(O)Me⁺ + O + 2 e⁻ (X = Me)", "note": "CCSD(T) is unsure, since its triples move it by 0.73 eV for this value. The doublet of Re(O)Me⁺ lies too close to its quartet to be sure of its spin.", "ωB97M-V": 15.12, "PBE0-D3(BJ)": 14.93, "r²SCAN-D4": 15.29, "B2GP-PLYP-D3(BJ)": 15.54, "CCSD(T)": 15.25}, {"member": "e⁻ + ReO2F → ReOF⁺ + O + 2 e⁻ (X = F)", "note": "CCSD(T) is unsure, since its triples move it by 0.68 eV for this value.", "ωB97M-V": 15.99, "PBE0-D3(BJ)": 15.83, "r²SCAN-D4": 16.17, "B2GP-PLYP-D3(BJ)": 16.37, "CCSD(T)": 16.07}, {"member": "e⁻ + ReO2Cl → ReOCl⁺ + O + 2 e⁻ (X = Cl)", "note": "CCSD(T) is unsure, since its triples move it by 0.67 eV for this value.", "ωB97M-V": 15.69, "PBE0-D3(BJ)": 15.51, "r²SCAN-D4": 15.85, "B2GP-PLYP-D3(BJ)": 16.08, "CCSD(T)": 15.8}, {"member": "e⁻ + ReO2Br → ReOBr⁺ + O + 2 e⁻ (X = Br)", "note": "CCSD(T) is unsure, since its triples move it by 0.66 eV for this value.", "ωB97M-V": 15.55, "PBE0-D3(BJ)": 15.35, "r²SCAN-D4": 15.69, "B2GP-PLYP-D3(BJ)": 15.92, "CCSD(T)": 15.66}, {"member": "e⁻ + ReO2(NH2) → ReO(NH2)⁺ + O + 2 e⁻ (X = NH2, amido)", "note": "CCSD(T) is unsure, since its triples move it by 0.64 eV for this value.", "ωB97M-V": 15.13, "PBE0-D3(BJ)": 14.94, "r²SCAN-D4": 15.26, "B2GP-PLYP-D3(BJ)": 15.34, "CCSD(T)": 15.22}, {"member": "e⁻ + ReO2(NMe2) → ReO(NMe2)⁺ + O + 2 e⁻ (X = NMe2, dimethylamido)", "note": "CCSD(T) is unsure, since its triples move it by 0.61 eV for this value.", "ωB97M-V": 14.59, "PBE0-D3(BJ)": 14.35, "r²SCAN-D4": 14.65, "B2GP-PLYP-D3(BJ)": 14.8, "CCSD(T)": 14.69}, {"member": "e⁻ + ReO2(OH) → ReO(OH)⁺ + O + 2 e⁻ (X = OH, hydroxo)", "note": "CCSD(T) is unsure, since its triples move it by 0.64 eV for this value.", "ωB97M-V": 15.31, "PBE0-D3(BJ)": 15.13, "r²SCAN-D4": 15.46, "B2GP-PLYP-D3(BJ)": 15.58, "CCSD(T)": 15.38}, {"member": "e⁻ + ReO2(OMe) → ReO(OMe)⁺ + O + 2 e⁻ (X = OMe, methoxo)", "note": "CCSD(T) is unsure, since its triples move it by 0.61 eV for this value.", "ωB97M-V": 14.96, "PBE0-D3(BJ)": 14.76, "r²SCAN-D4": 15.06, "B2GP-PLYP-D3(BJ)": 15.17, "CCSD(T)": 15.01}], "agreement": {"margin": 0.05, "all methods": {"on_each_member's_sign": {"agree": 9, "disagree": 0}, "on_each_pair's_order": {"agree": 30, "disagree": 2, "too_close_to_tell": 4}}, "PBE0-D3(BJ) against ωB97M-V": {"on_each_member's_sign": {"agree": 9, "disagree": 0}, "on_each_pair's_order": {"agree": 33, "disagree": 1, "too_close_to_tell": 2}, "mean_difference": -0.16, "mean_absolute_difference_as_percent_of_the_mean_size": 1.2, "mean_absolute_difference_in_changes_between_members_as_percent_of_their_mean_size": 17.3}, "r²SCAN-D4 against ωB97M-V": {"on_each_member's_sign": {"agree": 9, "disagree": 0}, "on_each_pair's_order": {"agree": 33, "disagree": 1, "too_close_to_tell": 2}, "mean_difference": 0.177, "mean_absolute_difference_as_percent_of_the_mean_size": 1.2, "mean_absolute_difference_in_changes_between_members_as_percent_of_their_mean_size": 23.8}, "B2GP-PLYP-D3(BJ) against ωB97M-V": {"on_each_member's_sign": {"agree": 9, "disagree": 0}, "on_each_pair's_order": {"agree": 32, "disagree": 1, "too_close_to_tell": 3}, "mean_difference": 0.286, "mean_absolute_difference_as_percent_of_the_mean_size": 1.9, "mean_absolute_difference_in_changes_between_members_as_percent_of_their_mean_size": 25.8}, "CCSD(T) against ωB97M-V": {"on_each_member's_sign": {"agree": 9, "disagree": 0}, "on_each_pair's_order": {"agree": 33, "disagree": 0, "too_close_to_tell": 3}, "mean_difference": 0.0867, "mean_absolute_difference_as_percent_of_the_mean_size": 0.6, "mean_absolute_difference_in_changes_between_members_as_percent_of_their_mean_size": 7.2}}}, {"quantity": "the threshold at 0 K of dissociative attachment, with the electron on what remains, in eV", "methods_and_checks": ["A threshold is the least energy that an electron has to bring for the parts at rest, with no barrier or resonance calculated, and a negative one means that the step gives out energy. Single points in PySCF, in a triple-zeta basis with diffuse functions (quadruple zeta for CCSD(T)), on ωB97X-D3(BJ) structures, with a shared spin–orbit shift and, unless the value is vertical, zero-point energy. A member may never have been made. Each ion has the lowest form that any start reached. Other isomers weren't searched for, and may lie lower. Thresholds of attachment aren't checked against measurements."], "members": [{"member": "e⁻ + ReO2H → Re(O)H⁻ + O (X = H)", "note": "The singlet of ReO2H lies too close to its triplet to be sure of its spin.", "ωB97M-V": 5.27, "PBE0-D3(BJ)": 5.44, "r²SCAN-D4": 5.79, "B2GP-PLYP-D3(BJ)": 5.72, "CCSD(T)": 5.46}, {"member": "e⁻ + ReO2Me → Re(O)Me⁻ + O (X = Me)", "note": "The methods disagree on the spin of Re(O)Me⁻: the doublet is lower in r²SCAN-D4 and B2GP-PLYP-D3(BJ), by up to 0.05 eV. The relaxed Re(O)Me⁻ is taken as the quartet in every method. CCSD(T) is unsure, since its triples move it by 0.61 eV for this value.", "ωB97M-V": 5.6, "PBE0-D3(BJ)": 5.71, "r²SCAN-D4": 6.14, "B2GP-PLYP-D3(BJ)": 6.11, "CCSD(T)": 5.81}, {"member": "e⁻ + ReO2F → ReOF⁻ + O (X = F)", "ωB97M-V": 4.48, "PBE0-D3(BJ)": 4.63, "r²SCAN-D4": 5.07, "B2GP-PLYP-D3(BJ)": 4.88, "CCSD(T)": 4.64}, {"member": "e⁻ + ReO2Cl → ReOCl⁻ + O (X = Cl)", "ωB97M-V": 4.46, "PBE0-D3(BJ)": 4.63, "r²SCAN-D4": 5.07, "B2GP-PLYP-D3(BJ)": 4.88, "CCSD(T)": 4.62}, {"member": "e⁻ + ReO2Br → ReOBr⁻ + O (X = Br)", "ωB97M-V": 4.45, "PBE0-D3(BJ)": 4.63, "r²SCAN-D4": 5.05, "B2GP-PLYP-D3(BJ)": 4.91, "CCSD(T)": 4.63}, {"member": "e⁻ + ReO2(NH2) → ReO(NH2)⁻ + O (X = NH2, amido)", "note": "The quartet of ReO(NH2)⁻ lies too close to its doublet to be sure of its spin.", "ωB97M-V": 5.65, "PBE0-D3(BJ)": 5.76, "r²SCAN-D4": 6.17, "B2GP-PLYP-D3(BJ)": 6.02, "CCSD(T)": 5.78}, {"member": "e⁻ + ReO2(NMe2) → ReO(NMe2)⁻ + O (X = NMe2, dimethylamido)", "ωB97M-V": 5.87, "PBE0-D3(BJ)": 5.97, "r²SCAN-D4": 6.37, "B2GP-PLYP-D3(BJ)": 6.27, "CCSD(T)": 6.03}, {"member": "e⁻ + ReO2(OH) → ReO(OH)⁻ + O (X = OH, hydroxo)", "ωB97M-V": 5.06, "PBE0-D3(BJ)": 5.19, "r²SCAN-D4": 5.61, "B2GP-PLYP-D3(BJ)": 5.43, "CCSD(T)": 5.19}, {"member": "e⁻ + ReO2(OMe) → ReO(OMe)⁻ + O (X = OMe, methoxo)", "ωB97M-V": 5.13, "PBE0-D3(BJ)": 5.26, "r²SCAN-D4": 5.68, "B2GP-PLYP-D3(BJ)": 5.53, "CCSD(T)": 5.28}], "agreement": {"margin": 0.05, "all methods": {"on_each_member's_sign": {"agree": 9, "disagree": 0}, "on_each_pair's_order": {"agree": 32, "disagree": 0, "too_close_to_tell": 4}}, "PBE0-D3(BJ) against ωB97M-V": {"on_each_member's_sign": {"agree": 9, "disagree": 0}, "on_each_pair's_order": {"agree": 32, "disagree": 0, "too_close_to_tell": 4}, "mean_difference": 0.139, "mean_absolute_difference_as_percent_of_the_mean_size": 2.7, "mean_absolute_difference_in_changes_between_members_as_percent_of_their_mean_size": 5.5}, "r²SCAN-D4 against ωB97M-V": {"on_each_member's_sign": {"agree": 9, "disagree": 0}, "on_each_pair's_order": {"agree": 32, "disagree": 0, "too_close_to_tell": 4}, "mean_difference": 0.553, "mean_absolute_difference_as_percent_of_the_mean_size": 10.8, "mean_absolute_difference_in_changes_between_members_as_percent_of_their_mean_size": 7.1}, "B2GP-PLYP-D3(BJ) against ωB97M-V": {"on_each_member's_sign": {"agree": 9, "disagree": 0}, "on_each_pair's_order": {"agree": 32, "disagree": 0, "too_close_to_tell": 4}, "mean_difference": 0.42, "mean_absolute_difference_as_percent_of_the_mean_size": 8.2, "mean_absolute_difference_in_changes_between_members_as_percent_of_their_mean_size": 8.1}, "CCSD(T) against ωB97M-V": {"on_each_member's_sign": {"agree": 9, "disagree": 0}, "on_each_pair's_order": {"agree": 32, "disagree": 0, "too_close_to_tell": 4}, "mean_difference": 0.163, "mean_absolute_difference_as_percent_of_the_mean_size": 3.2, "mean_absolute_difference_in_changes_between_members_as_percent_of_their_mean_size": 4.8}}}]}